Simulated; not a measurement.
{"formula": "Na2CO3", "space_group": "P6_3/mmc", "property": "refractive index and optical absorption", "method": {"name": "r²SCAN by independent particles, moved to HSE06's gap, without excitons, local fields, phonons or spin–orbit coupling", "program": "dft", "known_error": "In our tests on 54 crystals with direct gaps over 1.2 eV, it missed the refractive index measured below the gap by 3% on average, while Abbe numbers were about a quarter too high, and absorption near the edge was often only half the measured."}, "notes": ["Local fields, which are strong in a molecule or a molecular ion, would lower the index most along its bonds, and can halve the birefringence, though they hardly changed a carbonate's.", "The remaining notes are on the crystal's structure and ground state.", "A real form can lie above another if it is made at high pressure or temperature. DFT can also misrank two forms, as r²SCAN puts rutile above anatase, and hcp Co above bcc.", "The gap in r²SCAN is typically 20 to 30% too narrow, by our tests."], "values": {"refractive_index_at_long_wavelengths": 1.5, "electronic_permittivity": 2.26, "refractive_index_at_589_nm": 1.51, "refractive_index_at_589_nm_by_polarisation": {"across c": 1.56, "along c": 1.42}, "birefringence_at_long_wavelengths": 0.129, "birefringence_at_589_nm": 0.136, "abbe_number": 61, "onset_of_direct_absorption_at_1_per_μm_eV": 6.93, "onset_above_band_gap_eV": 1.8, "onset_of_direct_absorption_at_10_per_μm_eV": 7.85, "direct_absorption_at_589_nm_per_μm": 0, "efficiency_of_an_ideal_solar_cell_0.5_μm_thick_by_direct_absorption_percent": 0.0}, "measured": ["Measured on Na2CO3 (C2/m): refractive index 1.535 (powder).", "Measured on Na2CO3 (phase not stated): refractive index 1.535 (single listed value).", "Measured on Na2CO3 (phase not stated): refractive index 1.535 (at 589 nm, anisotropic crystal).", "Measured on Na2CO3 (C2/m): refractive index 1.5 (powder).", "Measured on Na2CO3 (phase not stated): refractive index 1.535 (single value)."], "structure": {"cell": {"a": 5.216, "c": 6.132}, "sites": [["Na", "2a", 0, 0, 0], ["Na", "2c", "1/3", "2/3", 0.25], ["C", "2d", "1/3", "2/3", 0.75], ["O", "6h", 0.809, 0.618, 0.25]], "relaxed_in": "r²SCAN", "starting_structure": "a calculated one from the Materials Project"}, "ground_state": {"method": "r²SCAN", "program": "dft", "energy_above_hull_meV_per_atom": 27, "magnetic_order": "none"}, "notes_on_the_results": {"notes": ["Every transition is moved up by 1.15 eV, which makes the least direct gap 5.13 eV, as in HSE06. That is also its band gap.", "The transition across r²SCAN's least direct gap, at Γ, is forbidden or nearly so: its Kane energy 2|p|²/m is under 0.01 eV. The first transition at that point whose mean Kane energy is 1 eV or more lies 1.82 eV higher.", "Direct absorption that is under 1 per μm, but can still matter in a thick piece, begins at the least direct gap of 5.13 eV.", "Some polarisation reaches 1 per μm at 6.90 eV, and at 7.32 eV all of them do, a spread of 0.41 eV. By axis, it is first reached at 6.90 eV across c and 7.32 eV along c.", "Up to 12 eV, the mean ε₂, smoothed, has a peak of 5.3 at 9.0 eV.", "The onsets share the error of HSE06's gap. In our tests on crystals other than halides to which it gave 4 to 6 eV, HSE06 missed 14 measured band gaps by 0.4 eV on average, nearly always too narrow, and 28 edges of absorption by as much, either way.", "The remaining notes are on the crystal's structure and ground state.", "The crystal lies 27 meV per atom above another structure of this formula, one built by analogy with a form of K₂CO₃, in space group P2_1/c."]}, "run_times": {"this_property": ["HSE06 single point with band energies (12 atoms, 48 k-points, bands at 1 k-point): 12 s on 16 vCPUs (AMD EPYC).", "r²SCAN single point with independent-particle optics, 2 runs (12 atoms, 135 k-points): 6 s (1 k-point for the optics, 21 empty bands) and 1.8 min (34 empty bands) on 4 vCPUs (AMD EPYC).", "Together these used 11 vCPU-minutes."]}}